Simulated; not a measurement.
{"formula": "Zr3PdS", "space_group": "Cmcm", "property": "plasma frequency and Fermi velocity", "method": {"name": "r²SCAN", "program": "The DFT code and BoltzTraP2 26.3.1", "known_error": "In our tests on 28 metals, its plasma frequencies missed the measured ones by 13% in the median and were mostly too high, most of all in the magnets Fe and FeSn, at 1.7 and 2.6 times the measured."}, "notes": ["BoltzTraP2 interpolated the bands from 484 irreducible k-points. The sums over the Fermi surface are at 300 K, without spin–orbit coupling. The plasma frequency is Drude's, unscreened. All electrons are taken to have one mean free path λ, which isn't calculated. Correlations that make electrons heavier are left out."], "structure": {"cell": {"a": 3.588, "b": 11.621, "c": 9.476}, "sites": [["Zr", "4c", 0, 0.0689, 0.25], ["Zr", "8f", 0, 0.3551, 0.066], ["Pd", "4c", 0, 0.7488, 0.25], ["S", "4a", 0, 0, 0]], "relaxed_in": "r²SCAN", "starting_structure": "a calculated one from the Open Quantum Materials Database"}, "values": {"plasma_frequency_eV": 3.04, "rms_fermi_velocity_1e5_m_per_s": 3.13, "resistivity_times_mean_free_path_1e-16_ohm_m2": 17.9, "lowest_plasma_frequency_eV": 2.42, "highest_plasma_frequency_eV": 3.78, "resistivity_times_mean_free_path_along_best_axis_1e-16_ohm_m2": 13.1, "resistivity_times_mean_free_path_along_worst_axis_1e-16_ohm_m2": 25.9}, "ground_state": {"method": "r²SCAN", "program": "dft", "energy_above_hull_meV_per_atom": 12, "magnetic_order": "none"}, "notes_on_the_results": {"notes": ["The plasma frequency is 3.78 eV along a, 2.75 along c and 2.42 along b, with a root mean square of 3.04. On their own k-mesh, these sums have 0.71 states per eV and atom at the Fermi level.", "The resistivity times λ is 13.1 × 10⁻¹⁶ Ω m² along a, 19.2 along c and 25.9 along b, with a harmonic mean of 17.9."]}, "run_times": {"this_property": ["r²SCAN single point with band energies, 5 runs (10 atoms, 288 k-points): from 12 s (bands at 88 k-points) to 23 s (bands at 320 k-points) on 16 vCPUs (AMD EPYC), summing to 86 s.", "BoltzTraP2, band interpolation and Boltzmann transport, 3 runs (10 atoms, 8 bands): from 3 s (197 irreducible k-points) to 4 s (484 irreducible k-points) on 4 vCPUs (AMD EPYC), summing to 11 s.", "Together these used 24 vCPU-minutes."]}}